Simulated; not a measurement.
{"property": "adsorption energy", "adsorbate": "CCTBA", "adsorbate_name": "dicobalt hexacarbonyl tert-butylacetylene", "adsorbate_formula": "C12H10Co2O6", "surface": "α-quartz SiO₂(0001) with 9.7 geminal silanols per nm²", "series": ["Adsorption of CCTBA on hydroxylated SiO₂, changing its form and face"], "definition": "The energy of the slab with one adsorbate, less those of the relaxed clean slab and the free adsorbate, so that a negative one means binding. It has no zero-point, thermal or spin–orbit term.", "method": "Plane-wave PAW DFT, with a dipole correction and Gaussian smearing of 0.01 eV, extrapolated to none. r²SCAN+rVV10 relaxed the slabs at a cutoff of 570 eV with the Γ point. rev-vdW-DF2, RPBE-D3, HSE06-D3 and ωB97M-V are self-consistent single points on those structures, at 510 eV (570 for ωB97M-V). D3 is the dftd3 library's, with zero damping for RPBE and Becke–Johnson damping for HSE06. The free adsorbate is in a box, at Γ, relaxed from a conformer that the learned potential OrbMol chose. The DFT code's cutoffs are the middle of a smooth edge, and its single points have its search for lower electronic states. The slab's runs have no spin, and that with the adsorbate was tested for a magnetic state.", "slab": "The slab was cut from the bulk crystal, with five planes of Si. Its lowest layers are held at the bulk's places, and their cut bonds are capped with OH. Its top was annealed with the learned potential PET-MAD-S 1.6, and r²SCAN+rVV10 then chose among several forms. Its cell has 35 Si, 84 O and 28 H, and one adsorbate on one side, which is 0.70 per nm².", "search": "The learned potential PET-MAD with D3 and another learned potential proposed poses from 240 starts and 60 further moves. DFT took a few steps in 14 trials, and went on to relax 4. The search was for the whole molecule, and didn't look for its reactions, whose products may lie much lower. A further search with PET-MAD, from 80 more starts, let the molecule's ligands slip on its metal, and DFT's trials include its best whole poses. Starts were put in contact, so a barrier may lie between the gas and a structure here.", "known_errors": "Against 14 measured energies of small molecules on hydroxylated silica, r²SCAN+rVV10 failed our check. It missed them by 0.51 eV on average (95% of their mean), mostly binding too strongly, and changes between like cases by 0.30 eV (326%). The other methods' errors in the energies were 83% in rev-vdW-DF2, 78% in RPBE-D3, 101% in HSE06-D3 and 93% in ωB97M-V. All but one of those cases set a powder against the best site of a small patch of glass, which has deep hollows and strained Si. They leave out additions across a Si–O bond, by a rule made after the first results. On quartz, the one crystal, r²SCAN+rVV10's error was 5%. None of those adsorbates had Co. In 76 adsorptions of molecules on silicon and, less often, its oxide and nitride, mostly weak ones, the mean differences from our values corrected to CCSD(T) were 8% (0.05 eV) for r²SCAN+rVV10, 10% for rev-vdW-DF2, 12% for ωB97M-V, 15% for RPBE-D3 and 17% for HSE06-D3. In 70 random cases, two searches that were at least as thorough as this one differed by over 0.05 eV in five (by up to 1.2 eV, or about 50%), and in a sixth only one of them found a minimum with the molecule whole. So a lower structure is missed in a few per cent or more. In 25 cases, 1.3 to 2 times the area moved the energy by 0.02 eV on average (1%), and 0.19 at most. In 27 cases on nine crystalline faces, a slab half as thick again moved it by 0.01 eV on average (1%) and 0.08 at most, but on rutile TiO₂(110) the thickness moved it by up to 0.3 eV (12%).", "adsorption_energy_eV": {"r²SCAN+rVV10": -0.81, "rev-vdW-DF2": -0.65, "RPBE-D3": -0.67, "HSE06-D3": -0.78, "ωB97M-V": -0.85}, "agreement": "The 5 functionals agree on the sign. They span 0.20 eV, or 25% of r²SCAN+rVV10's value.", "log10_of_the_desorption_rate_per_s": {"about": "Only an estimate, which takes the binding energy for the barrier. Its prefactor of 1e16 per second is assumed, and could be off by two or three powers of ten. Each 0.1 eV of error in the energy is about another, and r²SCAN+rVV10 mostly binds too strongly, so the true rate is probably higher, and may lie outside the range. A reaction may come first.", "150 °C": {"r²SCAN+rVV10": 6, "range_over_the_functionals": [6, 8]}, "300 °C": {"r²SCAN+rVV10": 9, "range_over_the_functionals": [9, 10]}}, "in_r²SCAN+rVV10": {"geometry": {"about": "A bond here is a distance within 0.4 Å of the sum of two covalent radii, or 0.3 Å with H.", "binding": "No atom of it is within bonding distance of the surface, and it has no ordinary hydrogen bond.", "pair_that_comes_nearest_to_a_bond_ang": {"adsorbate H to surface Si": 3.05}, "height_of_its_lowest_C_over_the_outermost_O_ang": 2.24, "largest_move_in_the_slab_but_for_H_ang": {"O": 0.08}, "shortest_distance_to_its_periodic_images_ang": 5.58}, "parts_of_the_energy_eV": {"straining_the_slab": 0.02, "straining_the_adsorbate": 0.01, "between_its_periodic_images_without_the_slab": -0.02, "joining_the_two_in_those_shapes": -0.82}, "rVV10's_term_within_the_whole_eV": -0.59, "bader_charges_e": {"net_on_the_adsorbate's_atoms": 0.0}, "dipole_of_the_free_adsorbate_debye": 2.81, "shift_of_the_vacuum_level_on_adsorption_eV": 0.12, "structure": {"about": "In Å, from the slab's nearest atom, with z along the outward normal.", "cell_ang": [[12.878, 0.0, 0.0], [-6.439, 11.153, 0.0], [0.0, 0.0, 33.0]], "adsorbate": ["C 0.03 2.17 3.41", "C -0.48 0.83 3.98", "C 0.46 -0.30 3.52", "C -0.48 0.90 5.51", "C -1.84 0.57 3.42", "C -2.50 0.43 2.26", "Co -3.58 1.50 3.46", "C -3.80 1.80 5.20", "O -3.95 1.99 6.32", "C -5.22 1.46 2.76", "O -6.27 1.45 2.29", "C -3.16 3.10 2.87", "O -2.93 4.14 2.46", "Co -3.14 -0.91 3.51", "C -2.18 -2.27 2.99", "O -1.59 -3.18 2.62", "C -3.25 -1.19 5.27", "O -3.32 -1.37 6.40", "C -4.69 -1.49 2.85", "O -5.67 -1.90 2.42", "H 1.06 2.34 3.74", "H -0.58 3.00 3.76", "H 0.01 2.16 2.32", "H 0.45 -0.40 2.43", "H 1.48 -0.08 3.84", "H 0.16 -1.25 3.96", "H -1.12 1.71 5.86", "H -0.83 -0.04 5.94", "H 0.53 1.09 5.87", "H -2.35 0.44 1.19"], "nearest_atoms_of_the_slab": ["H 0.00 0.00 0.00", "O -2.74 -0.16 -1.35", "H -2.21 2.86 0.09", "O -1.25 3.03 0.12", "O -0.34 -1.73 0.12", "H -4.58 1.59 -0.02", "H -5.88 -0.33 0.12", "H -1.28 -1.95 0.13", "O 0.40 0.88 -0.15", "O -4.93 -0.12 0.07", "O -4.16 2.47 -0.18", "Si -4.00 -1.06 -0.89", "O -3.29 -2.30 -0.14", "H -0.91 4.81 0.06", "Si -0.32 2.13 -0.88", "H -3.69 -3.18 0.03", "H 2.40 1.23 0.15", "H -8.24 -1.57 0.06", "O -7.84 -0.70 -0.15", "H -6.79 4.40 0.18", "O -5.83 4.60 0.17", "O -7.36 1.46 -1.34", "O -1.22 1.77 -2.17", "O -4.00 -4.92 0.15", "Si -2.29 0.67 -2.67", "O -0.49 5.67 -0.14", "O 0.94 3.03 -1.35", "Si -4.92 3.73 -0.86"]}}, "orbital_levels_from_the_vacuum_eV": {"about": "A thin slab's edges differ from a thick crystal's, and may be those of either face. An empty level within 1.2 eV of the vacuum is left out.", "r²SCAN+rVV10": {"clean_slab_over_the_whole_zone": {"highest_filled": -8.37, "lowest_empty": -1.91}, "free_adsorbate": {"highest_filled": -6.08, "lowest_empty": -3.33}, "with_the_adsorbate_on_the_mesh": {"highest_filled": -6.19, "lowest_empty": -3.47, "shares_of_those_on_the_adsorbate": [0.99, 1.0]}}, "HSE06": {"clean_slab_over_the_whole_zone": {"highest_filled": -9.29, "lowest_empty": -1.64}, "free_adsorbate": {"highest_filled": -6.54, "lowest_empty": -2.63}, "with_the_adsorbate_on_the_mesh": {"highest_filled": -6.63, "lowest_empty": -2.75, "shares_of_those_on_the_adsorbate": [0.99, 1.0]}}}, "runs_below": "They are those on the slab with its adsorbate, and any that ran out of memory. The references' had like inputs, and are left out with their warnings. The first steps were stopped after six on purpose, which the DFT code can call a failure.", "run_times": ["relaxations with a learned potential, and not DFT (177 atoms): 50 s on one shared H100.", "search for poses with the learned potential PET-MAD-S 1.6.0 and D3, 2 runs (177 atoms): 2,892 to 4,134 s each on 16 vCPUs (AMD EPYC).", "r²SCAN+rVV10 first steps from several poses in the DFT code, 4 runs (177 atoms): 284 to 611 s each on 8 vCPUs (AMD EPYC, Intel Xeon).", "r²SCAN+rVV10 relaxation, 6 runs (177 atoms): 55 to 357 s each on 8 vCPUs (AMD EPYC, Intel Xeon).", "run in the DFT code that needed more memory, 2 runs: 195 to 206 s each on 8 vCPUs (AMD EPYC).", "r²SCAN+rVV10 single point, 2 runs (177 atoms): 244 to 256 s each on 16 vCPUs (AMD EPYC).", "rev-vdW-DF2 and RPBE single points (177 atoms): 75 s on 8 vCPUs (AMD EPYC).", "HSE06 single point (177 atoms): 15 s on one H200.", "ωB97M-V single point (177 atoms): 50 s on one H200."]}